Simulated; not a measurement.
{"formula": "Sr3Ga2(SeO3)6", "space_group": "R-3c", "property": "band gap under pressure", "method": {"name": "r²SCAN, from cells of slightly less and more volume with the shape and atoms relaxed, at 0 K", "program": "dft", "known_error": "In our tests of r²SCAN on nine mostly stiff crystals without moments, the gap's dE/d ln V was on average 1.0 eV from the measured one and its dE/dP 7 meV per GPa, though a soft crystal's error per GPa can be many times that."}, "notes": ["The remaining notes are on the crystal's structure and ground state.", "The gap in r²SCAN is typically 20 to 30% too narrow, by our tests."], "caution": "Some of these results are doubtful; see the notes after them.", "values": {"gap_slope_with_pressure_meV_per_GPa": -22.6, "gap_slope_with_log_volume_eV": 1.22, "least_direct_gap_slope_with_log_volume_eV": 0.69, "hydrostatic_bulk_modulus_GPa": 54.0}, "structure": {"cell": {"a": 8.781, "c": 38.931}, "sites": [["Sr", "18e", 0.4131, 0, 0.25], ["Ga", "6a", 0, 0, 0.25], ["Ga", "6b", 0, 0, 0], ["Se", "36f", 0.0007, 0.2833, 0.6953], ["O", "36f", 0.0335, 0.1918, 0.0313], ["O", "36f", 0.0607, 0.2376, 0.3874], ["O", "36f", 0.0939, 0.2114, 0.2199]], "relaxed_in": "r²SCAN", "starting_structure": "a guess, made by putting other elements into another crystal's structure, and relaxing or resizing it with learned potentials"}, "ground_state": {"method": "r²SCAN", "program": "dft", "energy_above_hull_meV_per_atom": 0, "band_gap_eV": 4.36, "magnetic_order": "none"}, "notes_on_the_results": {"notes": ["With 2% less and more volume (steps of 0.02 in ln V), and the shape and atoms relaxed, the pressure changes by +1.15 and −1.01 GPa, which is a bulk modulus of 54.0 GPa. Each 1% of volume changes a by 0.17% and c by 0.66%.", "The r²SCAN gap changes by −24 meV when squeezed and by +25 meV when stretched, so dE/d ln V is 1.22 eV and dE/dP is −22.6 meV per GPa.", "The least direct gap changes by −17 meV when squeezed and by +11 meV when stretched, so its dE/d ln V is 0.69 eV and its dE/dP is −12.8 meV per GPa.", "A slope of under 1 eV in the volume is within the method's error, so even its sign is unsure."]}, "run_times": {"this_property": ["r²SCAN relaxation in a fixed cell, 5 runs (58 atoms, 49 k-points): from 26 s (1 step) to 57 s (5 steps) on 16 vCPUs, summing to 3.5 min.", "r²SCAN single point with band energies, 3 runs (58 atoms, 16 k-points, bands at 24 k-points): 22 to 30 s each on 16 vCPUs, summing to 78 s.", "Together these used 77 vCPU-minutes."]}}